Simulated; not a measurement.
{"formula": "Zr4TiRu5", "space_group": "P4/mmm", "property": "orbital make-up of the electronic states", "method": {"name": "r²SCAN, with Löwdin's projections of the states", "program": "our DFT code", "known_error": "In our tests on 61 crystals, our DFT code and VASP agreed within 0.05 eV on a centre and 1 point on a share nine times in ten, but another choice of orbitals often changes a share by 10 to 60% of itself, and typically moves a centre by 0.1 eV, or by 0.3 for an early metal's d and 0.7 for a metal's p."}, "notes": ["Our DFT code projects the states on free atoms' orbitals, made orthogonal by Löwdin's method, and our own script averages over energy, so counts and shares are approximate.", "A shell's centre is the mean energy of the middle 80% of its filled states, over all its element's atoms, and its marks are the means around their 10% and 90% points. Its count includes its share of the bonds, so a formally empty shell has one too.", "Energies are from the Fermi level, and states are counted down to −12 eV, or −17 for Zr 4d and Ti 3d. A shell may have gaps between its marks, so its centre is a mean and needn't be a level. Weight in a distant band can pull a mark far out, and the centre too.", "Densities of states are of both spins, and are converged to about 5%, except beside narrow peaks and in dips. Those at the Fermi level are averaged over about 0.1 eV, so beside a steep edge they take in its tail.", "The rest of the states lies in shells that aren't named, such as most elements' outer s, or in no orbital, as between the atoms. Most metals' empty p shells aren't projected on, so their neighbours' counts and shares take in part of that weight."], "structure": {"cell": {"a": 3.222, "c": 16.118}, "sites": [["Zr", "2g", 0, 0, 0.1946], ["Zr", "2g", 0, 0, 0.3982], ["Ti", "1a", 0, 0, 0], ["Ru", "1d", 0.5, 0.5, 0.5], ["Ru", "2h", 0.5, 0.5, 0.0924], ["Ru", "2h", 0.5, 0.5, 0.2964]], "relaxed_in": "r²SCAN", "starting_structure": "a calculated one from the Alexandria database"}, "values": {"filled_shells": {"Zr 4d": {"electrons_per_atom": 2.9, "centre_eV": -3.0, "lower_mark_eV": -4.5, "upper_mark_eV": -1.1}, "Ti 3d": {"electrons_per_atom": 2.7, "centre_eV": -2.63, "lower_mark_eV": -4.3, "upper_mark_eV": -0.9}, "Ru 4d": {"electrons_per_atom": 7.4, "centre_eV": -2.85, "lower_mark_eV": -4.3, "upper_mark_eV": -1.5}}, "states_at_the_fermi_level_per_eV_per_atom": 0.26, "mean_states_per_eV_per_atom_in_ranges_from_the_fermi_level": {"−1.5 to 0 eV": 0.49, "−0.3 to 0 eV": 0.25, "0 to 0.3 eV": 0.26, "0 to 1.5 eV": 1.09}, "shares_at_the_fermi_level_percent": {"Zr 4d": 37, "Ru 4d": 33, "Ti 3d": 12, "the rest": 18}, "states_at_the_fermi_level_per_eV_per_atom_of_its_element": {"Zr 4d": 0.24, "Ti 3d": 0.32, "Ru 4d": 0.17}}, "ground_state": {"method": "r²SCAN", "program": "our DFT code", "energy_above_hull_meV_per_atom": 26, "magnetic_order": "none"}, "notes_on_the_results": {"notes": ["Within 1.5 eV of the Fermi level the density of states, per eV and atom and averaged over about 0.1 eV, is highest (1.72) at +1.00 eV. Within 1.5 eV of the Fermi level it is lowest (0.24) at −0.05 eV."]}, "run_times": {"this_property": ["Our DFT code, r²SCAN single point with density of states (10 atoms, 363 k-points, 1,600-point k-mesh for the density of states): 16 s on 16 vCPUs (AMD EPYC)."]}}